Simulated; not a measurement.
{"formula": "HoNi2P2", "space_group": "I4/mmm", "property": "Bader charges", "method": {"name": "r²SCAN, with Bader's analysis of the density", "program": "our DFT code", "known_error": "In our tests on ten compounds of lanthanides with 4f in the core, our DFT code's charge on the lanthanide was 0.03 to 0.08 e higher than VASP's, and no other element's differed by more."}, "notes": ["A Bader charge is not an oxidation state: in a salt it's usually smaller, and in an alloy it also counts how the atoms share the space.", "Our own script averages the atoms' charges, and gives any maximum of the density on a bond between two like atoms of a non-metal or metalloid to those atoms.", "Electrons between the atoms, as in an electride, count as an atom's unless the density has a maximum there.", "The remaining notes are on the crystal's structure and ground state.", "Ho is calculated as trivalent, with its 4f electrons held in the core, so their moment and levels are left out. Its PAW file is pslibrary's, regenerated with an added f projector that was set by agreement with VASP."], "values": {"mean_charges_e": {"Ho": 1.66, "Ni": -0.05, "P": -0.78}, "mean_basin_volumes_Å3": {"Ho": 14.4, "Ni": 11.3, "P": 15.9}}, "structure": {"cell": {"a": 3.847, "c": 9.284}, "sites": [["Ho", "2a", 0, 0, 0], ["Ni", "4d", 0, 0.5, 0.25], ["P", "4e", 0, 0, 0.3764]], "relaxed_in": "r²SCAN", "starting_structure": "a measured one from the Crystallography Open Database"}, "ground_state": {"method": "r²SCAN", "program": "our DFT code", "energy_above_hull_meV_per_atom": 0, "magnetic_order_without_4f_moments": "none"}, "run_times": {"this_property": ["Our DFT code, r²SCAN single point with Bader charges (5 atoms, 1,600 k-points): 17 s on 4 vCPUs (Intel Xeon)."]}}